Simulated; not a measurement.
{"material": "amorphous B₅₂P₂₂Al₁₈Li₈ oxide", "family": "silicate glasses and oxynitrides", "design": {"base": "B", "second": "P", "second_percent": 22, "third": "Al", "third_percent": 18, "fourth": "Li", "fourth_percent": 8, "nitrogen": 0}, "nominal_atomic_percent": {"Al": 6.82, "B": 19.7, "Li": 3.03, "O": 62.12, "P": 8.33}, "method": "One cell of this glass, which learned potentials quenched from the melt and DFT then relaxed. One cell's values scatter about the glass's. Springs kept the hot anions from pairing. So fast a quench leaves more disorder than a real glass has, and the composition may really crystallise or unmix. VASP then calculated the cells in r²SCAN+rVV10 at one k-point, without spin. A cell counts as relaxed if no force is over 0.15 eV/Å. A learned potential proposes how the ions follow a strain or a field, and directions in which it slides are pinned. That can leave one cell's modulus a fifth too high. The moduli are Voigt's averages, an upper bound. Neighbours are counted within 1.32 times the cation's usual distance to its three nearest anions, and their means are over the cations. The mean bond length averages each kind of bond's median. The formation energy is from the elements' crystals and molecules, whose runs had their own cutoff and k-meshes, with no correction. The electrons' responses are plain r²SCAN's. The spectrum is of independent electrons on a finer mesh, with the empty bands raised by HSE06's shift. Tauc's line is fitted where α is 30,000 to 200,000 per cm, and no gap is given where it ends well below the cells' lowest transitions. The index is at 633 nm, from ε∞ in a finite field, with that spectrum's dispersion.", "check_against_measurements": {"summary": "Against measurements on dense films and bulk glasses of oxides and oxynitrides, this method's mean error, and its root-mean-square error in a change, were: density 1% low and 5% (45 cases); Young's modulus 18% low and 21% (29 cases); index 1% high and 3% (34 cases); dielectric constant κ 3% low and 37% (76 cases); Tauc gap 13% low and 23% (31 cases, and 1 with no value). Over amorphous materials of all sorts, they were 1% high and 2% for 50 bond lengths, and 1% high and 13% for 53 coordination numbers. No formation energy or thermal conductivity was compared.", "properties": {"density": {"bar": "met", "least_change_taken_as_resolved": "12%"}, "Young's modulus": {"bar": "missed, with an error in a change of 21% (23% among films), against a bar of 11% and 64% for predicting no change", "least_change_taken_as_resolved": "26%"}, "refractive index": {"bar": "missed, with an error in a change of 4.1% among films, against a bar of 3.5% and 19% for predicting no change", "least_change_taken_as_resolved": "7%"}, "dielectric constant κ": {"bar": "missed, with an error in a change of 37% (45% among films), against a bar of 15% and 90% for predicting no change", "least_change_taken_as_resolved": "57%"}, "Tauc gap": {"bar": "missed, with an error in a change of 23%, against a bar of 9% and 39% for predicting no change", "least_change_taken_as_resolved": "26%"}, "mean bond length": {"bar": "missed, with an error in a change of 2.7% among films, against a bar of 2% and 22% for predicting no change", "least_change_taken_as_resolved": "4%"}, "mean coordination number": {"bar": "missed, with an error in a change of 13% (15% among films), against a bar of 10% and 69% for predicting no change", "least_change_taken_as_resolved": "17%"}}}, "atoms_in_the_cell": {"Al": 7, "B": 20, "Li": 3, "O": 62, "P": 8}, "density_g_per_cm3": 2.239, "youngs_modulus_gpa": 27.839, "mean_coordination": 3.5, "mean_bond_length_angstrom": 1.551, "formation_energy_ev_per_atom": -2.599, "static_dielectric_constant": 4.443, "refractive_index": 1.511, "tauc_gap_ev": 7.564, "bulk_modulus_gpa": 19.962, "shear_modulus_gpa": 10.981, "electronic_dielectric_constant": 2.257, "hse06_gap_between_levels_at_gamma_ev": 6.598, "failures": [], "structure_from_the_learned_potential": {"cubic_cell_side_angstrom": 10.64, "positions_angstrom": {"Al": [[0.74, 3.684, 5.851], [2.16, 7.867, 8.566], [8.743, 4.556, 1.69], [3.893, 6.165, 10.337], [4.424, 9.302, 9.958], [0.593, 0.292, 9.077], [8.753, 2.12, 8.511]], "B": [[3.224, 10.482, 4.854], [8.723, 2.081, 3.17], [5.222, 3.705, 9.378], [4.223, 4.785, 8.037], [0.615, 3.093, 8.665], [5.117, 5.035, 4.71], [8.56, 10.054, 8.53], [2.856, 8.167, 4.076], [1.897, 4.26, 10.604], [7.08, 6.155, 6.121], [2.381, 2.835, 1.994], [8.054, 7.784, 7.604], [0.536, 7.277, 4.008], [10.224, 6.804, 8.321], [6.237, 0.062, 0.499], [1.83, 1.789, 4.193], [0.484, 7.865, 1.557], [10.182, 6.207, 0.027], [3.156, 4.852, 5.943], [7.579, 3.855, 10.125]], "Li": [[6.26, 10.377, 7.588], [7.846, 7.594, 3.126], [4.665, 2.499, 6.43]], "O": [[3.462, 2.006, 1.68], [9.876, 9.916, 8.698], [2.587, 0.639, 3.995], [4.227, 4.162, 5.304], [3.575, 9.225, 4.496], [2.666, 8.9, 7.214], [3.319, 9.89, 0.585], [3.51, 5.486, 7.14], [8.279, 5.564, 5.76], [7.878, 0.598, 8.669], [3.708, 7.725, 9.509], [0.893, 6.898, 8.063], [4.888, 5.291, 9.158], [5.304, 1.068, 0.293], [0.591, 3.835, 7.564], [1.582, 7.971, 4.52], [3.581, 0.341, 6.133], [9.719, 6.103, 9.39], [1.077, 0.501, 0.208], [6.553, 3.441, 9.267], [9.084, 0.725, 2.944], [0.087, 7.454, 0.355], [8.196, 0.223, 5.633], [5.842, 2.749, 2.137], [0.254, 7.183, 2.695], [8.025, 2.377, 4.344], [8.088, 8.444, 4.875], [5.965, 7.606, 3.003], [4.534, 3.37, 10.592], [6.94, 10.249, 3.545], [10.293, 6.647, 4.86], [10.113, 5.25, 0.938], [4.445, 3.437, 8.113], [7.408, 4.642, 0.568], [6.01, 9.637, 5.841], [1.259, 9.035, 1.626], [1.299, 2.101, 5.375], [6.006, 9.496, 10.616], [4.943, 5.3, 3.374], [9.328, 7.382, 7.468], [2.114, 3.941, 1.283], [2.328, 5.473, 10.176], [2.07, 0.553, 8.081], [6.279, 1.824, 6.076], [1.533, 9.161, 9.67], [1.649, 2.599, 3.105], [5.963, 5.737, 5.482], [10.533, 1.862, 8.65], [4.6, 6.453, 1.228], [3.42, 7.212, 3.25], [7.357, 0.383, 1.243], [9.049, 2.979, 2.299], [4.381, 10.261, 8.423], [8.627, 2.434, 6.752], [10.049, 4.186, 4.793], [8.676, 9.002, 2.106], [7.713, 9.001, 8.14], [6.993, 7.014, 7.15], [1.962, 4.865, 5.424], [8.758, 3.304, 9.759], [1.294, 3.326, 9.818], [8.566, 5.583, 3.26]], "P": [[4.83, 6.725, 2.701], [1.815, 9.832, 0.411], [3.148, 10.317, 7.479], [7.243, 9.655, 5.036], [7.72, 1.753, 5.736], [4.881, 2.366, 1.109], [8.078, 10.309, 2.419], [9.294, 5.471, 4.604]]}}, "structure_relaxed_by_dft": {"cubic_cell_side_angstrom": 10.73, "positions_angstrom": {"Al": [[0.764, 3.728, 5.913], [2.175, 7.923, 8.63], [8.853, 4.582, 1.737], [3.899, 6.241, 10.444], [4.444, 9.372, 10.021], [0.609, 0.305, 9.126], [8.877, 2.118, 8.554]], "B": [[3.231, 10.562, 4.913], [8.804, 2.09, 3.196], [5.245, 3.744, 9.508], [4.25, 4.821, 8.148], [0.64, 3.135, 8.737], [5.171, 5.134, 4.75], [8.662, 10.145, 8.579], [2.87, 8.249, 4.073], [1.904, 4.301, 10.715], [7.169, 6.24, 6.137], [2.388, 2.851, 2.027], [8.143, 7.852, 7.663], [0.51, 7.367, 4.017], [10.341, 6.828, 8.401], [6.229, 0.071, 0.517], [1.845, 1.814, 4.256], [0.425, 7.974, 1.554], [10.276, 6.241, 0.039], [3.215, 4.894, 6.027], [7.652, 3.864, 10.225]], "Li": [[6.336, 10.447, 7.648], [7.908, 7.648, 3.124], [4.8, 2.59, 6.496]], "O": [[3.471, 2.022, 1.702], [9.986, 10.019, 8.74], [2.585, 0.646, 4.073], [4.322, 4.245, 5.39], [3.567, 9.304, 4.54], [2.686, 8.964, 7.286], [3.321, 9.931, 0.551], [3.548, 5.523, 7.238], [8.379, 5.644, 5.797], [7.98, 0.604, 8.717], [3.723, 7.788, 9.583], [0.92, 6.942, 8.12], [4.888, 5.33, 9.288], [5.296, 1.08, 0.316], [0.592, 3.867, 7.626], [1.6, 8.007, 4.508], [3.606, 0.305, 6.202], [9.873, 6.102, 9.476], [1.11, 0.48, 0.157], [6.578, 3.493, 9.402], [9.113, 0.725, 2.929], [0.047, 7.517, 0.358], [8.268, 0.207, 5.656], [5.844, 2.775, 2.151], [0.143, 7.359, 2.72], [8.13, 2.37, 4.393], [8.155, 8.524, 4.901], [6.006, 7.661, 3.001], [4.541, 3.381, 10.703], [6.993, 10.329, 3.587], [10.402, 6.686, 4.882], [10.209, 5.296, 0.969], [4.484, 3.473, 8.215], [7.526, 4.634, 0.603], [6.083, 9.722, 5.881], [1.24, 9.122, 1.588], [1.296, 2.136, 5.432], [6.015, 9.603, 10.692], [4.91, 5.409, 3.425], [9.41, 7.414, 7.588], [2.096, 3.937, 1.294], [2.34, 5.534, 10.33], [2.089, 0.522, 8.139], [6.387, 1.835, 6.127], [1.531, 9.2, 9.736], [1.676, 2.62, 3.158], [6.075, 5.827, 5.459], [10.656, 1.889, 8.733], [4.635, 6.504, 1.236], [3.451, 7.348, 3.2], [7.336, 0.383, 1.29], [9.155, 3.007, 2.349], [4.4, 10.327, 8.486], [8.75, 2.392, 6.79], [10.151, 4.237, 4.883], [8.694, 9.102, 2.102], [7.815, 9.087, 8.182], [7.078, 7.105, 7.168], [2.023, 4.872, 5.5], [8.812, 3.313, 9.787], [1.324, 3.384, 9.884], [8.684, 5.601, 3.307]], "P": [[4.851, 6.808, 2.704], [1.818, 9.889, 0.369], [3.17, 10.38, 7.542], [7.31, 9.732, 5.071], [7.822, 1.74, 5.777], [4.885, 2.38, 1.127], [8.097, 10.401, 2.435], [9.398, 5.514, 4.657]]}}, "run_times": ["melt and quench on the learned potential PET-MAD-S 1.6 (with VASP's single points, to correct its pressure), 6 runs (100 to 101 atoms): 9,404 to 10,081 s each on 4 vCPUs (AMD EPYC).", "r²SCAN+rVV10 relaxation in VASP, 6 runs (100 to 101 atoms): 235 to 655 s each on 16 vCPUs (AMD EPYC, Intel Xeon).", "r²SCAN response to a field in VASP, 4 runs (100 to 101 atoms): 767 to 1,923 s each on 16 vCPUs (AMD EPYC, Intel Xeon).", "r²SCAN+rVV10 force constants in VASP, 4 runs (100 to 101 atoms): 428 to 899 s each on 16 vCPUs (AMD EPYC, Intel Xeon).", "r²SCAN+rVV10 elastic constants in VASP, 6 runs (100 to 101 atoms): 605 to 1,315 s each on 16 vCPUs (AMD EPYC, Intel Xeon).", "HSE06 levels in VASP, 4 runs (100 to 101 atoms): 86 to 142 s each on 16 vCPUs (AMD EPYC).", "r²SCAN optical spectrum in VASP, 4 runs (100 to 101 atoms): 389 to 736 s each on 16 vCPUs (AMD EPYC, Intel Xeon).", "r²SCAN response to a field in VASP (again, by damped steps, as the Born charges had missed their sum rule) (100 atoms): 1,921 s on 16 vCPUs (AMD EPYC)."]}